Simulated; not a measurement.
{"formula": "Sr2PdSn3", "space_group": "Cm", "property": "relaxed structure and formation energy", "method": {"name": "r²SCAN", "program": "dft", "known_error": "On alloys and other crystals with few anions or none in our tests, it missed measured formation enthalpies by 0.05 eV per atom and volumes by 1.5% on average. Its competing phases and elements may have used any of our builds. Put on one zero, their energies agreed within 0.13 meV per atom in nine of ten, but about one magnetic run in fifty ended in another state."}, "notes": ["A learned potential took the relaxation's first steps, and DFT finished it. No distortion of lower symmetry was looked for, except any that an order of spins or orbitals brings, so the crystal may be unstable against one.", "The values with spin–orbit coupling rest on a further run, with no atom moved. All the others leave it out.", "The hull is built from a list of measured and predicted phases of these elements, in the same method. Most of those were relaxed by a learned potential and then loosely by DFT, which in a few left the potential's cell as it was.", "In our tests the cohesive energies of 22 transition metals missed by 0.4 eV per atom on average, and a compound carries its elements' errors in proportion.", "The states at the Fermi level are averaged over about 0.1 eV.", "A label such as Sr1 counts that element's sites, in the structure's order.", "The formation energy is relative to fcc Sr (ferromagnetic in r²SCAN, unlike the real metal; the moments lower that metal by about 8 meV per Sr atom), fcc Pd (ferromagnetic in r²SCAN, unlike the real metal; the moments lower that metal by about 10 meV per Pd atom) and grey Sn.", "Our list of phases has no other structure of this formula, so none was compared.", "r²SCAN puts grey tin, the reference for Sn, about 0.1 eV per atom too far below white tin, the metal (against the real difference in Mehl et al., arXiv:2010.07168). So a metal's formation energy can be about 0.1 eV too high for each Sn atom, as our fit to measured intermetallics also finds, with a wide scatter. That changes its energy above the hull only where elemental Sn is a competing phase."], "values": {"formation_energy_eV_per_atom": -0.68, "energy_above_hull_meV_per_atom": 63, "cohesive_energy_eV_per_atom": 3.59, "band_gap_eV": 0.0, "states_at_fermi_level_per_eV_per_atom": 0.27, "unenhanced_sommerfeld_coefficient_mJ_per_K2_per_mol_of_atoms": 0.63, "density_g_per_cm3": 6.38, "volume_Å3_per_atom": 27.68, "magnetic_order": "none", "formation_energy_with_spin_orbit_eV_per_atom": -0.679, "band_gap_with_spin_orbit_eV": 0.0, "states_at_fermi_level_with_spin_orbit_per_eV_per_atom": 0.27, "dimensions_of_bonding": 3, "is_polar": true, "nearest_neighbours_Å": {"Pd–Sn": 2.7, "Sr–Pd": 3.32, "Sr–Sn": 3.36}, "neighbours": {"Sr1": "9 Sn at 3.36 to 3.76 Å, 3 Pd (1 at 3.43 and 2 at 3.75 Å) and 4 Sr (2 at 4.10, 1 at 4.11 and 1 at 4.14 Å)", "Sr2": "3 Pd (1 at 3.32 and 2 at 3.47 Å), 9 Sn at 3.38 to 3.91 Å and 4 Sr (2 at 4.10, 1 at 4.11 and 1 at 4.14 Å)", "Pd": "4 Sn (1 at 2.70, 2 at 2.79 and 1 at 2.82 Å) and 6 Sr at 3.32 to 3.75 Å", "Sn1": "1 Pd at 2.82 Å, 3 Sn (1 at 3.02 and 2 at 3.04 Å) and 6 Sr at 3.38 to 3.76 Å", "Sn2": "1 Pd at 2.70 Å, 3 Sn (2 at 3.04 and 1 at 3.17 Å) and 5 Sr (2 at 3.36, 1 at 3.46 and 2 at 3.50 Å) [1 more Sr at 3.91 Å]", "Sn3": "2 Pd at 2.79 Å, 2 Sn at 3.02 and 3.17 Å and 6 Sr at 3.43 to 3.70 Å"}, "lowest_mixture_of_other_formulas": [{"formula": "SrPdSn2", "space_group": "Cmcm", "share_of_atoms": 0.667, "formation_energy_eV_per_atom": -0.716, "structure_is_by_analogy": true}, {"formula": "SrSn", "space_group": "Cmcm", "share_of_atoms": 0.333, "formation_energy_eV_per_atom": -0.795, "structure_is_from": "the Materials Project"}], "energy_above_that_mixture_meV_per_atom": 63}, "structure": {"cell": {"a": 11.389, "b": 5.006, "c": 8.062, "beta": 133.72}, "sites": [["Sr", "2a", 0, 0, 0], ["Sr", "2a", 0.1056, 0, 0.6013], ["Pd", "2a", 0.3728, 0, 0.554], ["Sn", "2a", 0.3855, 0, 0.2163], ["Sn", "2a", 0.6814, 0, 0.9692], ["Sn", "2a", 0.7243, 0, 0.4016]], "relaxed_in": "r²SCAN", "before_relaxation": {"source": "a calculated one from the Alexandria database", "space_group": "Cm", "cell": {"a": 11.449, "b": 5.032, "c": 8.064, "beta": 133.39}, "sites": [["Sr", "2a", 0, 0, 0], ["Sr", "2a", 0.1066, 0, 0.602], ["Pd", "2a", 0.3712, 0, 0.5553], ["Sn", "2a", 0.3849, 0, 0.217], ["Sn", "2a", 0.6817, 0, 0.9665], ["Sn", "2a", 0.7255, 0, 0.4033]]}}, "notes_on_the_results": {"notes": ["No moments survive from a start with parallel spins.", "Its electrons could fill whole bands, but these overlap the next by at least 1.27 eV."]}, "run_times": {"relaxation_and_ground_state": ["The learned potential PET-MAD, first guess at the structure, which DFT may not use (6 atoms): 13 s on 4 vCPUs (AMD EPYC).", "r²SCAN single point, 4 runs (6 atoms): from 11 s (180 k-points, light settings) to 33 s (560 k-points) on 4 vCPUs (AMD EPYC), summing to 80 s.", "r²SCAN relaxation (6 atoms, 256 k-points, 6 steps): 16 s on 16 vCPUs (AMD EPYC).", "r²SCAN single point with band energies (6 atoms, 288 k-points, bands at 368 k-points): 19 s on 16 vCPUs (AMD EPYC).", "r²SCAN single point with density of states (6 atoms, 135 k-points, 1,080-point k-mesh for the density of states): 11 s on 16 vCPUs (AMD EPYC).", "r²SCAN+SOC single point with density of states (6 atoms, 135 k-points, 1,080-point k-mesh for the density of states): 59 s on 16 vCPUs (AMD EPYC).", "Together these used 34 vCPU-minutes."]}}